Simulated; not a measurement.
{"formula": "ZnPd2AuO6", "space_group": "Cmmm", "property": "Mössbauer parameters", "of": {"nucleus": "197Au"}, "method": {"name": "r²SCAN", "program": "dft", "known_error": "Those of linear gold(I) were 11 to 38% too small, and those of square-planar gold(III) up to 1.9 mm/s off, most of all where the measured one is near zero. These runs use the DFT code's usual PAW data, as the ground state did."}, "notes": ["The hyperfine field rests on the calculated magnetic order, leaves out its orbital and dipolar parts, which can be as large, and isn't given as a value. It has hardly been tested at this nucleus, and may be several times off.", "Spin–orbit coupling is left out, which can move the gradients at and beside Au. In our tests it moved some heavy elements' by next to nothing, and Bi's in Bi₂Se₃ by over half.", "The gradients are those of the magnetic state, whose order, uneven filling of the orbitals or slight distortion can give a site a gradient or an asymmetry that the structure's symmetry forbids.", "The remaining notes are on the crystal's structure and ground state.", "Without a U, r²SCAN can turn an insulating oxide or halide with moments into a metal.", "r²SCAN can give a metal moments that are too large, or that the real one lacks, and can choose the wrong order."], "values": {"sites": {"Au": {"isomer_shift_mm_per_s": null, "quadrupole_splitting_mm_per_s": 3.61, "Vzz_1e21_V_per_m2": 33.7, "asymmetry": 0.26, "Vzz_axis": "along c", "contact_hyperfine_field_T": null}}}, "structure": {"cell": {"a": 7.051, "b": 9.952, "c": 3.253}, "sites": [["Zn", "2a", 0, 0, 0], ["Pd", "4f", 0.25, 0.25, 0.5], ["Au", "2b", 0.5, 0, 0], ["O", "4j", 0, 0.1481, 0.5], ["O", "8p", 0.2091, 0.3706, 0]], "relaxed_in": "r²SCAN", "starting_structure": "a calculated one, made by putting other elements into a structure from the Materials Project or the Crystallography Open Database and relaxing it with the learned potential PET-OMat"}, "ground_state": {"method": "r²SCAN", "program": "dft", "energy_above_hull_meV_per_atom": 34, "magnetic_order": "antiferromagnetic"}, "notes_on_the_results": {"notes": ["The parameters are for atoms at rest. Velocities are for the γ ray of 77.3 keV. The splitting has the sign of eQVzz, for the ground level's tabulated quadrupole moment Q of +547 mb (Stone, IAEA, INDC(NDS)-0833, 2021).", "At Au the isomer shift comes out as +2.34 mm/s.", "At Au the calculation gives a contact hyperfine field of zero.", "By Löwdin's projections in the DFT code, Au's d orbitals hold 8.96 electrons, and dxy + dx²−y² − (dxz + dyz)/2 − dz² is −0.63, with z along the axis of Vzz. These counts move charge from anions to cations, so they compare only between sites with like neighbours, and to about 0.03 electron. A positive imbalance makes Vzz more positive, but uneven p orbitals, which aren't counted, often outweigh it.", "The isomer shift is against a source in Pt, from the density at the nucleus by a straight line that is fitted to the measured shifts of 12 sites. It misses those by nearly a fifth of their range, so the shift isn't given as a value."]}, "run_times": {"this_property": ["r²SCAN single point with electric field gradients (20 atoms, 840 k-points, spin-polarised): 71 s on 16 vCPUs (Intel Xeon).", "r²SCAN single point with electric field gradients on a coarser k-mesh as a check (20 atoms, 384 k-points, spin-polarised): 75 s on 16 vCPUs (Intel Xeon).", "r²SCAN single point (20 atoms, 384 k-points, spin-polarised): 58 s on 16 vCPUs (AMD EPYC).", "Together these used 54 vCPU-minutes."]}}